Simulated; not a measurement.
{"series": "Grain boundaries in Ta (bcc): symmetric tilt about [-111]", "what_changes": "the tilt angle, which is 0° on (110)", "about": "These values are gathered from the members' own records, and the series may have further members that aren't given here. A pair of members is compared in the methods that have both. The methods disagree on it if two put it in opposite orders, each by more than any stated margin, and it's otherwise too close to tell if one is within that margin. Signs are counted likewise. A percentage is null where the mean size is within the margin. Agreement between methods doesn't show that they're right.", "quantities": [{"quantity": "the boundary's energy, in J/m²", "methods_and_checks": ["DFT at 0 K in the DFT code, on the lowest form that a search with potentials found, but for any that was set aside. r²SCAN relaxed it, and PBEsol and RPBE are single points, scaled to their own bulk volumes. The parted faces keep the boundary's repeat, with no larger reconstruction, and may keep part of the boundary. This sort missed its lab check, of clean boundaries in metals. The median of three of our higher-energy boundaries stood for a polycrystal. The energies were measured hot, and ours are at 0 K. Works of separation are unchecked."], "members": [{"member": "13.2°, Σ57 (871)[-111] symmetric tilt boundary", "note": "The grains are distorted even in their middles (an atom's neighbours lie up to 0.13 Å from their places), so the two boundaries interact. ", "r²SCAN": 0.926, "PBEsol": 0.945, "RPBE": 0.873}, {"member": "15.2°, Σ43 (761)[-111] symmetric tilt boundary", "note": "The grains are distorted even in their middles (an atom's neighbours lie up to 0.15 Å from their places), so the two boundaries interact. ", "r²SCAN": 0.991, "PBEsol": 1.019, "RPBE": 0.935}, {"member": "17.9°, Σ31 (651)[-111] symmetric tilt boundary", "note": "The grains are distorted even in their middles (an atom's neighbours lie up to 0.17 Å from their places), so the two boundaries interact. ", "r²SCAN": 1.076, "PBEsol": 1.108, "RPBE": 1.014}, {"member": "21.8°, Σ21 (541)[-111] symmetric tilt boundary", "note": "The grains are distorted even in their middles (an atom's neighbours lie up to 0.14 Å from their places), so the two boundaries interact. ", "r²SCAN": 1.184, "PBEsol": 1.206, "RPBE": 1.109}, {"member": "32.2°, Σ39 (752)[-111] symmetric tilt boundary", "r²SCAN": 1.352, "PBEsol": 1.397, "RPBE": 1.262}, {"member": "38.2°, Σ7 (321)[-111] symmetric tilt boundary", "r²SCAN": 1.229, "PBEsol": 1.263, "RPBE": 1.148}, {"member": "43.6°, Σ49 (853)[-111] symmetric tilt boundary", "r²SCAN": 1.102, "PBEsol": 1.142, "RPBE": 1.036}, {"member": "46.8°, Σ19 (532)[-111] symmetric tilt boundary", "note": "The grains are distorted even in their middles (an atom's neighbours lie up to 0.21 Å from their places), so the two boundaries interact. ", "r²SCAN": 1.001, "PBEsol": 1.04, "RPBE": 0.943}, {"member": "50.6°, Σ37 (743)[-111] symmetric tilt boundary", "note": "With all its atoms free, the cleaved cell's thin grains or its second boundary changed, and r²SCAN's work of separation was 4.36 J/m². So the half of it around that boundary was held, which can leave the work a few per cent high. The grains are distorted even in their middles (an atom's neighbours lie up to 0.29 Å from their places), so the two boundaries interact. ", "r²SCAN": 0.862, "PBEsol": 0.898, "RPBE": 0.803}, {"member": "52.7°, Σ61 (954)[-111] symmetric tilt boundary", "note": "The grains are distorted even in their middles (an atom's neighbours lie up to 0.18 Å from their places), so the two boundaries interact. ", "r²SCAN": 0.803, "PBEsol": 0.827, "RPBE": 0.754}, {"member": "60.0°, Σ3 (112)[1-10] symmetric tilt boundary", "r²SCAN": 0.256, "PBEsol": 0.272, "RPBE": 0.241}], "agreement": {"margin": 0.02, "all methods": {"on_each_member's_sign": {"agree": 11, "disagree": 0}, "on_each_pair's_order": {"agree": 54, "disagree": 0, "too_close_to_tell": 1}}, "PBEsol against r²SCAN": {"on_each_member's_sign": {"agree": 11, "disagree": 0}, "on_each_pair's_order": {"agree": 54, "disagree": 0, "too_close_to_tell": 1}, "mean_difference": 0.0305, "mean_absolute_difference_as_percent_of_the_mean_size": 3.1, "mean_absolute_difference_in_changes_between_members_as_percent_of_their_mean_size": 3.6}, "RPBE against r²SCAN": {"on_each_member's_sign": {"agree": 11, "disagree": 0}, "on_each_pair's_order": {"agree": 54, "disagree": 0, "too_close_to_tell": 1}, "mean_difference": -0.0604, "mean_absolute_difference_as_percent_of_the_mean_size": 6.2, "mean_absolute_difference_in_changes_between_members_as_percent_of_their_mean_size": 6.9}}}, {"quantity": "the work of separation, in J/m²", "methods_and_checks": ["DFT at 0 K in the DFT code, on the lowest form that a search with potentials found, but for any that was set aside. r²SCAN relaxed it, and PBEsol and RPBE are single points, scaled to their own bulk volumes. The parted faces keep the boundary's repeat, with no larger reconstruction, and may keep part of the boundary. This sort missed its lab check, of clean boundaries in metals. The median of three of our higher-energy boundaries stood for a polycrystal. The energies were measured hot, and ours are at 0 K. Works of separation are unchecked."], "members": [{"member": "13.2°, Σ57 (871)[-111] symmetric tilt boundary", "note": "The grains are distorted even in their middles (an atom's neighbours lie up to 0.13 Å from their places), so the two boundaries interact. ", "r²SCAN": 4.46, "PBEsol": 4.52, "RPBE": 3.82}, {"member": "15.2°, Σ43 (761)[-111] symmetric tilt boundary", "note": "The grains are distorted even in their middles (an atom's neighbours lie up to 0.15 Å from their places), so the two boundaries interact. ", "r²SCAN": 4.45, "PBEsol": 4.5, "RPBE": 3.81}, {"member": "17.9°, Σ31 (651)[-111] symmetric tilt boundary", "note": "The grains are distorted even in their middles (an atom's neighbours lie up to 0.17 Å from their places), so the two boundaries interact. ", "r²SCAN": 4.39, "PBEsol": 4.44, "RPBE": 3.75}, {"member": "21.8°, Σ21 (541)[-111] symmetric tilt boundary", "note": "The grains are distorted even in their middles (an atom's neighbours lie up to 0.14 Å from their places), so the two boundaries interact. ", "r²SCAN": 4.33, "PBEsol": 4.38, "RPBE": 3.69}, {"member": "32.2°, Σ39 (752)[-111] symmetric tilt boundary", "r²SCAN": 4.27, "PBEsol": 4.32, "RPBE": 3.63}, {"member": "38.2°, Σ7 (321)[-111] symmetric tilt boundary", "r²SCAN": 4.46, "PBEsol": 4.51, "RPBE": 3.81}, {"member": "43.6°, Σ49 (853)[-111] symmetric tilt boundary", "r²SCAN": 4.59, "PBEsol": 4.66, "RPBE": 3.93}, {"member": "46.8°, Σ19 (532)[-111] symmetric tilt boundary", "note": "The grains are distorted even in their middles (an atom's neighbours lie up to 0.21 Å from their places), so the two boundaries interact. ", "r²SCAN": 4.7, "PBEsol": 4.76, "RPBE": 4.03}, {"member": "50.6°, Σ37 (743)[-111] symmetric tilt boundary", "note": "With all its atoms free, the cleaved cell's thin grains or its second boundary changed, and r²SCAN's work of separation was 4.36 J/m². So the half of it around that boundary was held, which can leave the work a few per cent high. The grains are distorted even in their middles (an atom's neighbours lie up to 0.29 Å from their places), so the two boundaries interact. ", "r²SCAN": 4.98, "PBEsol": 5.06, "RPBE": 4.3}, {"member": "52.7°, Σ61 (954)[-111] symmetric tilt boundary", "note": "The grains are distorted even in their middles (an atom's neighbours lie up to 0.18 Å from their places), so the two boundaries interact. ", "r²SCAN": 4.93, "PBEsol": 5.01, "RPBE": 4.25}, {"member": "60.0°, Σ3 (112)[1-10] symmetric tilt boundary", "r²SCAN": 5.55, "PBEsol": 5.66, "RPBE": 4.84}], "agreement": {"margin": 0.04, "all methods": {"on_each_member's_sign": {"agree": 11, "disagree": 0}, "on_each_pair's_order": {"agree": 52, "disagree": 0, "too_close_to_tell": 3}}, "PBEsol against r²SCAN": {"on_each_member's_sign": {"agree": 11, "disagree": 0}, "on_each_pair's_order": {"agree": 52, "disagree": 0, "too_close_to_tell": 3}, "mean_difference": 0.0645, "mean_absolute_difference_as_percent_of_the_mean_size": 1.4, "mean_absolute_difference_in_changes_between_members_as_percent_of_their_mean_size": 5.0}, "RPBE against r²SCAN": {"on_each_member's_sign": {"agree": 11, "disagree": 0}, "on_each_pair's_order": {"agree": 52, "disagree": 0, "too_close_to_tell": 3}, "mean_difference": -0.659, "mean_absolute_difference_as_percent_of_the_mean_size": 14.2, "mean_absolute_difference_in_changes_between_members_as_percent_of_their_mean_size": 6.3}}}, {"quantity": "the excess volume, in Å³/Å²", "methods_and_checks": ["DFT at 0 K in the DFT code, on the lowest form that a search with potentials found, but for any that was set aside. r²SCAN relaxed it, and PBEsol and RPBE are single points, scaled to their own bulk volumes. The parted faces keep the boundary's repeat, with no larger reconstruction, and may keep part of the boundary. This sort missed its lab check, of clean boundaries in metals. The median of three of our higher-energy boundaries stood for a polycrystal. The energies were measured hot, and ours are at 0 K. Works of separation are unchecked."], "members": [{"member": "13.2°, Σ57 (871)[-111] symmetric tilt boundary", "note": "The grains are distorted even in their middles (an atom's neighbours lie up to 0.13 Å from their places), so the two boundaries interact. ", "r²SCAN": 0.05}, {"member": "15.2°, Σ43 (761)[-111] symmetric tilt boundary", "note": "The grains are distorted even in their middles (an atom's neighbours lie up to 0.15 Å from their places), so the two boundaries interact. ", "r²SCAN": 0.06}, {"member": "17.9°, Σ31 (651)[-111] symmetric tilt boundary", "note": "The grains are distorted even in their middles (an atom's neighbours lie up to 0.17 Å from their places), so the two boundaries interact. ", "r²SCAN": 0.08}, {"member": "21.8°, Σ21 (541)[-111] symmetric tilt boundary", "note": "The grains are distorted even in their middles (an atom's neighbours lie up to 0.14 Å from their places), so the two boundaries interact. ", "r²SCAN": 0.08}, {"member": "32.2°, Σ39 (752)[-111] symmetric tilt boundary", "r²SCAN": 0.1}, {"member": "38.2°, Σ7 (321)[-111] symmetric tilt boundary", "r²SCAN": 0.09}, {"member": "43.6°, Σ49 (853)[-111] symmetric tilt boundary", "r²SCAN": 0.06}, {"member": "46.8°, Σ19 (532)[-111] symmetric tilt boundary", "note": "The grains are distorted even in their middles (an atom's neighbours lie up to 0.21 Å from their places), so the two boundaries interact. ", "r²SCAN": 0.07}, {"member": "50.6°, Σ37 (743)[-111] symmetric tilt boundary", "note": "With all its atoms free, the cleaved cell's thin grains or its second boundary changed, and r²SCAN's work of separation was 4.36 J/m². So the half of it around that boundary was held, which can leave the work a few per cent high. The grains are distorted even in their middles (an atom's neighbours lie up to 0.29 Å from their places), so the two boundaries interact. ", "r²SCAN": 0.05}, {"member": "52.7°, Σ61 (954)[-111] symmetric tilt boundary", "note": "The grains are distorted even in their middles (an atom's neighbours lie up to 0.18 Å from their places), so the two boundaries interact. ", "r²SCAN": 0.05}, {"member": "60.0°, Σ3 (112)[1-10] symmetric tilt boundary", "r²SCAN": 0.04}]}]}